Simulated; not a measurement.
{"formula": "Ba2CmF8", "space_group": "C2/m", "property": "magnetic ground state among collinear orders", "method": {"name": "r²SCAN", "program": "dft", "known_error": "On compounds of Ce, Yb and the actinides in our tests, it told rightly whether a magnet has a net moment or is an antiferromagnet in 29 of 41, and gave moments to 30 of 43 that have no magnetic order."}, "notes": ["The moments are spins alone, and a site's is that within a sphere whose radius is about 0.4 of its atom's shortest bond.", "The values with spin–orbit coupling rest on a further run, with no atom moved and the spins started along c. All the others leave it out.", "Nearly all the compounds of Cm from which the hull is built are copies of like elements' compounds, so a missing competing phase is likelier than usual.", "A partly filled 5f shell has several states in r²SCAN, and a calculation can end in one that is up to 0.1 eV per atom above the lowest, with another gap and another ranking of the magnetic orders.", "The moments on curium are the spins alone, without the orbital moment, which opposes the spin and is usually as large or larger. The real moments on curium, and their order, may be quite different, or they may vanish.", "r²SCAN puts the filled 5f levels of curium too high and the empty ones too low, so the real gap may be much wider than r²SCAN's, as it was by 1.5 to 2 eV in our tests of three dioxides."], "caution": "Some of these results are doubtful; see the notes after them.", "values": {"magnetic_order": "ferromagnetic", "kind_of_order_is_decided_in_this_method": false, "net_moment_μB_per_formula_unit": 6.0, "magnetisation_T": 0.41, "site_moments_μB": {"Cm": 5.57}, "with_spin_orbit": {"sizes_of_spin_moments_μB": {"Cm": 5.36}, "net_spin_moment_μB_per_formula_unit": 5.83}, "without_it_on_the_same_k_points": {"sizes_of_spin_moments_μB": {"Cm": 5.57}, "net_spin_moment_μB_per_formula_unit": 6.0}, "list_of_orders": [{"order": "spins opposed in none of the Cm–Cm pairs at 4.19 Å, none at 5.45 Å and all at 8.23 Å", "energy_meV_per_magnetic_atom": 0.0}, {"order": "parallel spins", "energy_meV_per_magnetic_atom": 0}, {"order": "spins opposed in none of the Cm–Cm pairs at 4.19 Å, all at 5.45 Å and all at 8.23 Å", "energy_meV_per_magnetic_atom": 0.1}, {"order": "spins opposed in none of the Cm–Cm pairs at 4.19 Å, all at 5.45 Å and none at 8.23 Å", "energy_meV_per_magnetic_atom": 0.2}, {"order": "spins opposed in all of the Cm–Cm pairs at 4.19 Å, none at 5.45 Å and half at 8.23 Å", "energy_meV_per_magnetic_atom": 2.3}]}, "structure": {"cell": {"a": 15.925, "b": 4.193, "c": 5.447, "beta": 108.33}, "sites": [["Ba", "4i", 0.3272, 0, 0.3178], ["Cm", "2a", 0, 0, 0], ["F", "4i", 0.0943, 0, 0.3832], ["F", "4i", 0.1265, 0, 0.9293], ["F", "4i", 0.2758, 0, 0.7474], ["F", "4i", 0.4874, 0, 0.2087]], "relaxed_in": "r²SCAN", "starting_structure": "a guess, made by putting other elements into another crystal's structure, with its cell estimated from like compounds, by learned potentials and a fit to DFT's volumes"}, "ground_state": {"method": "r²SCAN", "program": "dft", "energy_above_hull_meV_per_atom": 0}, "notes_on_the_results": {"notes": ["By their coarse meshes of k-points, the list's energies can be several meV off.", "The magnetic order is undecided, since the lowest states are too close to rank with confidence. One of them has opposed spins and no net moment, and the values are for another.", "This is the lowest state found from six collinear starts. The list's distances and energies, per Cm, are from rougher runs with fewer k-points, on the structure relaxed from parallel spins. With the full k-points, and relaxed only where that promised a gain, the best other state lies 0.1 meV per Cm higher. The gap depends on the order: in r²SCAN and on the same k-points, another state, with opposed spins and no net moment, has a gap that is 0.06 eV wider. In the rougher runs, an opposed order at +2.3 meV per Cm has a gap in r²SCAN that is 0.24 eV wider than parallel spins'. The list leaves out further states, from +2.3 up."]}}